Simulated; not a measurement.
{"fragment": "SiH2I", "formula": "SiH2I", "covered_by": "CH2CHCH2*, 3 in the cell, or 2.9 a nm²", "face": "δ-Ni₂Si(100)", "about": "Part of a network of reactions for the thermal atomic layer deposition of Ni2Si on itself. The slab was cut from the crystal at rev-vdW-DF2's lattice (a = 5.016, b = 3.715, c = 7.040 Å), and is 6.9 Å thick, with its lowest 44% of atoms held and Ni outermost. In rev-vdW-DF2 it had the lowest surface energy, by only 1 to 3%, of 57 endings of 9 low-index faces that aren't polar, each in its smallest cell, at chemical potentials midway between those of the film's equilibria with its two neighbouring solids. In rev-vdW-DF2's tests of this slab with Cl, CO and an adatom, a finer k-mesh than the energies' moved an energy of adsorption by up to 0.007 eV (0.5%), a wider cell (where the site was the same) by 0.009 eV (0.7%), and more held layers by 0.07 eV (5.0%), where the percentages are of those energies' mean size. The film is taken to be this form of the crystal, though it may grow in another, or be amorphous.", "method": "Plane-wave PAW DFT in our DFT code. rev-vdW-DF2 made the structures and vibrations, from starts that learned potentials proposed, and r²SCAN+rVV10, optB88-vdW and RPBE are single points on those structures. optB88-vdW is close kin to rev-vdW-DF2, so their agreement shows little. RPBE has no dispersion, so it binds large fragments too weakly, to the slab and to each other. A star marks what is adsorbed. Energies are electronic, with no zero-point energy unless they say so. PET-MAD ran with D3 dispersion. The slab is Ni48Si24, with its lowest 32 atoms held, in a cell of 1.05 nm² by 25 Å, with a dipole correction. Its k-mesh is 2×2 shifted for structures and 3×3 for energies, which are extrapolated from a Gaussian smearing of 0.2 eV. Each energy had a search for lower electronic states. rev-vdW-DF2's also tested for a magnet, and the other methods have spin only where it found one. In a bond or a structure the slab's atoms are marked (s) and the layer's (l), and z is from the slab's highest atom under the layer alone. Atoms count as bonded within 1.22 times the sum of their covalent radii plus 0.1 Å, and hollows of different stacking aren't told apart. Wavenumbers are with the slab held still, so by the reduced mass the stretch of a bond to one of its atoms is too low, by up to about half where that atom is much the lighter. The layer is held still too, so the stretch of a heavy atom's bond to one of its light atoms can be several times too low. The layer's copies are spectators, and whatever the equation names is added to them. Every structure has that same count, which stay whole on the slab but are arranged anew, and its energy is taken against the layer alone, as its own search arranged it, which needn't be the lowest way. What is added can squeeze the spectators into the rest of a small cell, which can cost more than on a wide face at this coverage. Only a metal atom that is added, bare or in a complex, may bond to spectators, and not if one of its ligands is their like. Any other bond to one counts as another species, and so as another step. Whether such a layer would form, or last at a process's temperature, isn't tested here.", "the_layer_alone_in_rev-vdW-DF2": {"copies_by_their_bonds": {"C to 1 Ni (×3)": 3}}, "known_errors": ["Against 9 binding energies of H, O and small molecules on Ru, Rh and Ir, derived from measurements, the mean absolute error was 0.33 eV (29% of the mean size) in rev-vdW-DF2, 0.49 (43%) in r²SCAN+rVV10, 0.33 (29%) in optB88-vdW and 0.29 (25%) in RPBE. In rev-vdW-DF2, all of them were too strong. RPBE's error is mostly that of NH₃ and two alkanes, which it binds too weakly or not at all. In rev-vdW-DF2, 7 differences between them of over 0.2 eV (0.61 on average) were 25% off, and 100% had the right sign. So rev-vdW-DF2 missed our pass mark (0.2 eV and 25%, with differences under 50% off and 85% right in sign). Trends between faces are barely tested. No measured case had a halogen, a precursor or a large ligand, or was on Mo or a compound.", "That check is of clean faces. Among spectators only two values were checked, water's binding among O on Ru and CO's barrier to burning among O on Rh (with 0.44 of a layer, against the measured 0.5), and the mean absolute error was 0.18 eV (20% of the mean size) in rev-vdW-DF2, 0.33 (37%) in r²SCAN+rVV10, 0.18 (21%) in optB88-vdW and 0.27 (30%) in RPBE. These are too few for a pass.", "A lower arrangement may exist. A fragment that is no step's reactant has seldom had such a start.", "Of 161 random states and tops on covered faces, a search twice as long from another seed found one lower by over 0.1 eV for 29 (18%), by 1.12 eV at most, and only a higher one for 25. It found one for 1 of the 2 that had none.", "In 14 random cases with no spin in the narrower cells, VASP's r²SCAN+rVV10 gave the saddles' heights over their two ends within 0.008 eV of this program's on average (1.0% of their mean size), and 0.04 eV at worst."], "search": "The learned potential PET-MAD relaxed 64 starts, and then 48 changes to the lowest. Some were set aside, as it bonded to a spectator (7 starts); it broke up (1 start). Another learned potential relaxed the lowest again. DFT relaxed 5 of the proposed structures.", "reaction": "SiH4(g) + HI(g) → SiH2I* + 1.5 H2(g)", "its_energy_eV": {"covered": {"rev-vdW-DF2": -1.89, "r²SCAN+rVV10": -2.01, "optB88-vdW": -1.9, "RPBE": -0.59, "range": "1.42 eV, 89% of their mean size (0.12 eV without RPBE)", "signs": "agree"}, "clean": {"rev-vdW-DF2": -2.98, "r²SCAN+rVV10": -3.35, "optB88-vdW": -2.78, "RPBE": -2.1}}, "rise_from_the_clean_face_eV": {"rev-vdW-DF2": 1.09, "r²SCAN+rVV10": 1.34, "optB88-vdW": 0.88, "RPBE": 1.51, "range": "0.63 eV, 52% of their mean size (0.46 eV without RPBE)", "signs": "agree"}, "in_rev-vdW-DF2": {"bonded": "Si to 1 Ni; I to 1 Ni", "bonded_on_the_clean_face": "Si to 3 Ni; H to 1 Ni; I to 1 Ni", "bonds_to_the_slab_Å": {"Si1–Ni(s)": [2.21], "I4–Ni(s)": [2.62]}, "own_bonds_Å": {"Si1–H2": 1.5, "Si1–H3": 1.51, "Si1–I4": 2.67}, "bader_charge_e": 0.01, "bader_charges_e": {"Si1": 1.65, "H2": -0.65, "H3": -0.64, "I4": -0.34}, "work_function_eV": {"the_layer_alone": 4.24, "with_it": 4.36}, "wavenumbers_cm-1": "41 69 92 135 225 286 438 571 684 946 2037 2096", "to_the_nearest_spectators_Å": ["I4–H(l) 2.78", "I4–H(l) 3.08", "I4–H(l) 3.35"], "structure_Å": "Si1 0.00 0.00 1.56; H2 0.90 1.03 2.18; H3 -0.94 -0.30 2.70; I4 1.78 -1.96 1.98; Ni(s) -0.68 0.04 -0.55; Ni(s) 1.95 -2.53 -0.57; H(l) -0.97 -2.33 2.20; H(l) 3.94 -4.14 1.75; H(l) 4.76 -0.48 2.32"}, "doubts": ["Some of these results are doubtful; see the notes after them."], "notes_on_the_results": {"doubts": ["SiH2I* on the clean face has a pose 0.11 eV lower in rev-vdW-DF2 that counts as broken, though its Si–I distance is only 3.35 Å, so its energy depends on where a bond is taken to end.", "In rev-vdW-DF2 1 of 6 starts of SiH2I* on the clean face didn't stay as they were. The lowest of those became SiH2* + I*, 0.11 eV below the given state, which may be short-lived."]}, "run_times": ["a search for a fragment's layers with the learned potential PET-MAD (152 atoms): 7,235 s on 16 vCPUs (AMD EPYC).", "anneals by molecular dynamics, and relaxations with a learned potential, and not DFT (96 atoms): 108 s on one shared H100.", "relaxations with a learned potential, and not DFT, 2 runs (96 to 100 atoms): 2 s each on one shared H100.", "rev-vdW-DF2 relaxation of a slab in our DFT code, 10 runs (96 to 100 atoms): 112 to 556 s each on 16 vCPUs (AMD EPYC, Intel Xeon).", "rev-vdW-DF2 single point on a slab in our DFT code, with a search for lower electronic states, 3 runs (96 to 100 atoms): 38 to 712 s each on 16 vCPUs (AMD EPYC, Intel Xeon).", "a search for a fragment's poses with the learned potential PET-MAD (76 atoms): 509 s on 16 vCPUs (Intel Xeon).", "a search for a fragment's poses among spectators with the learned potential PET-MAD (100 atoms): 814 s on 16 vCPUs (Intel Xeon).", "r²SCAN+rVV10 single point on a slab in our DFT code, with a search for lower electronic states, 2 runs (96 to 100 atoms): 183 to 233 s each on 16 vCPUs (AMD EPYC).", "optB88-vdW single point on a slab in our DFT code, with a search for lower electronic states, 2 runs (96 to 100 atoms): 47 to 65 s each on 16 vCPUs (AMD EPYC).", "RPBE single point on a slab in our DFT code, with a search for lower electronic states, 2 runs (96 to 100 atoms): 63 s each on 16 vCPUs (AMD EPYC).", "rev-vdW-DF2 force constants of an adsorbate by finite differences in our DFT code (100 atoms): 582 s on 16 vCPUs (Intel Xeon)."]}